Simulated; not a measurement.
{"formula": "Rb2Sr2(CO3)3", "space_group": "I2_13", "property": "surface energy and band edges", "of": {"face": "(1 1 1)", "terminations": ["3 Rb, with 3 O at 0.50 Å, 3 O at 1.08 Å, C3O3 at 1.21 Å and 3 Sr at 1.53 Å beneath it as cut", "Rb, with 3 O at 1.18 Å and 3 O at 1.55 Å beneath it as cut"]}, "method": {"name": "r²SCAN on a slab", "program": "dft"}, "notes": ["The cut isn't flat, but goes round some atoms.", "The slab's two sides differ, so its energy and stress are their means, and any pair of numbers is in the order of the terminations.", "The slab is bare and stoichiometric. A learned potential (PET-OMat) chose its cut.", "The remaining notes are on the crystal's structure and ground state.", "The gap in r²SCAN is typically 20 to 30% too narrow, by our tests."], "caution": "Some of these results are doubtful; see the notes after them.", "values": {"mean_surface_energy_J_per_m2": null, "ionisation_energy_eV": null, "electron_affinity_eV": null}, "structure": {"cell": {"a": 9.836}, "sites": [["Rb", "8a", 0.3106, 0.3106, 0.3106], ["Sr", "8a", 0.0404, 0.0404, 0.0404], ["C", "12b", 0.3413, 0, 0.25], ["O", "12b", 0.4732, 0, 0.25], ["O", "24c", 0.0193, 0.362, 0.2772]], "relaxed_in": "r²SCAN", "starting_structure": "a calculated one from the Materials Project", "slab": {"atoms": 192, "thickness_A": 17.0, "surface_cell": {"a": 13.91, "b": 13.91, "gamma": 60.0}}}, "ground_state": {"method": "r²SCAN", "program": "dft", "energy_above_hull_meV_per_atom": 1, "magnetic_order": "none"}, "notes_on_the_results": {"notes": ["As cut, the slab has an electric field inside, from a polar cut or from charge that passes between its sides, and it wasn't relaxed. Another termination of this face needn't have one. Such a field tilts a slab's levels, and makes its energy depend on its thickness. So its figures are unreliable, and none is given as a value.", "The cut breaks 10.7 Rb–O (2.89 to 2.93 Å), 10.7 Sr–O (2.58 to 2.89 Å) and 1.8 Rb–C (3.13 Å) bonds per nm², besides 1.8 Rb–O (3.50 Å) contacts, for the two new faces together."], "on_the_method": {"known_error": "None applies, since it gives no value."}}, "run_times": {"this_property": ["The learned potential PET-OMat, first guess at the structure, which DFT may not use (32 atoms): 12 s on 4 vCPUs (AMD EPYC).", "The learned potential PET-OMat, screening and relaxations of candidate slabs, 5 runs (at most 128 atoms): from 4.3 min (1 face) to 16 min (7 faces) on 16 vCPUs, summing to 37 min.", "r²SCAN single point, 18 runs: from 15 s (32 atoms, 36 k-points) to 16 min (192 atoms, 24 k-points, cell with vacuum) on 16 vCPUs, summing to 66 min.", "r²SCAN single point, 4 runs (32 atoms): from 48 s (36 k-points) to 60 s (48 k-points) on 4 vCPUs, summing to 3.5 min.", "r²SCAN relaxation in a fixed cell, 2 runs (4 k-points, cell with vacuum): 46 s (96 atoms, 6 steps) and 2.1 min (160 atoms, 7 steps) on 16 vCPUs.", "r²SCAN single point with band energies (160 atoms, 9 k-points, bands at 14 k-points, cell with vacuum): 4.2 min on 16 vCPUs (AMD EPYC).", "r²SCAN single point with band energies (32 atoms, 3×3×3 k-mesh, bands at 1 k-point): 16 s on 4 vCPUs (AMD EPYC).", "HSE06 single point with band energies (32 atoms, 3×3×3 k-mesh, bands at 2 k-points): 35 s on 16 vCPUs (AMD EPYC).", "Together these used 30 vCPU-hours.", "These runs were for 6 cuts of its faces together."]}}